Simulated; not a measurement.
{"formula": "Ce3AuS6", "space_group": "Cmc2_1", "property": "electric field gradients and quadrupole couplings", "method": {"name": "r²SCAN", "program": "dft", "known_error": "These runs use the DFT code's usual PAW data, as the ground state did."}, "notes": ["The gradients are for atoms at rest. Vzz is the tensor's principal value of largest size. A coupling is the size of eQVzz/h, for the isotope's tabulated quadrupole moment Q (Stone, IAEA, INDC(NDS)-0833, 2021). A site's number counts its element's sites in the structure's order.", "Spin–orbit coupling is left out, which can move the gradients at and beside Ce and Au. In our tests it moved some heavy elements' by next to nothing, and Bi's in Bi₂Se₃ by over half.", "The gradients are those of the magnetic state, whose order, uneven filling of the orbitals or slight distortion can give a site a gradient or an asymmetry that the structure's symmetry forbids. Where it makes a site's atoms differ, the largest is given. An NQR line leaves out the hyperfine field of that order, which would split it.", "The remaining notes are on the crystal's structure and ground state.", "r²SCAN leaves the 4f electron of trivalent Ce at the Fermi level, which can make an insulator a metal. A partly filled 4f shell has several states in r²SCAN, and a calculation can end in one that is up to 0.1 eV per atom above the lowest.", "Beside the open 4f shell of trivalent Ce, Eu or Yb, the gap in r²SCAN usually opens at the 4f levels, and was 4 to 8 times too narrow in our tests on five oxides.", "r²SCAN can choose the wrong magnetic order, or give one to a crystal that really has none."], "caution": "The crystal's structure or ground state is in some doubt; see the notes after the results.", "structure": {"cell": {"a": 10.839, "b": 13.347, "c": 6.603}, "sites": [["Ce", "4a", 0, 0.1083, 0], ["Ce", "8b", 0.1789, 0.3974, 0.0896], ["Au", "4a", 0, 0.2992, 0.6262], ["S", "4a", 0, 0.2732, 0.2633], ["S", "4a", 0, 0.4707, 0.7928], ["S", "8b", 0.1596, 0.0283, 0.2922], ["S", "8b", 0.1766, 0.2278, 0.831]], "relaxed_in": "r²SCAN", "starting_structure": "a calculated one from the Alexandria database"}, "values": {"sites": {"Ce1": {"Vzz_1e21_V_per_m2": null}, "Ce2": {"Vzz_1e21_V_per_m2": null}, "Au": {"Vzz_1e21_V_per_m2": -10.2, "asymmetry": 0.39, "Vzz_axis": "towards a neighbouring S", "isotope": "197Au", "quadrupole_coupling_size_MHz": 135, "highest_NQR_line_MHz": 69.3}, "S1": {"Vzz_1e21_V_per_m2": 6.98, "asymmetry": 0.02, "isotope": "33S", "quadrupole_coupling_size_MHz": 11.7, "highest_NQR_line_MHz": 5.86}, "S2": {"Vzz_1e21_V_per_m2": 4.58, "asymmetry": 0.15, "isotope": "33S", "quadrupole_coupling_size_MHz": 7.69, "highest_NQR_line_MHz": 3.86}, "S3": {"Vzz_1e21_V_per_m2": -0.85, "asymmetry": 0.66, "isotope": "33S", "quadrupole_coupling_size_MHz": 1.43, "highest_NQR_line_MHz": 0.765}, "S4": {"Vzz_1e21_V_per_m2": 6.69, "asymmetry": 0.14, "isotope": "33S", "quadrupole_coupling_size_MHz": 11.2, "highest_NQR_line_MHz": 5.63}}}, "ground_state": {"method": "r²SCAN", "program": "dft", "energy_above_hull_meV_per_atom": 70, "magnetic_order": "antiferromagnetic", "kind_of_order_is_decided_in_this_method": false}, "notes_on_the_results": {"notes": ["In 10²¹ V/m², Vzz comes out as −6.83 (asymmetry 0.64) at Ce1 and −9.54 (asymmetry 0.68) at Ce2. That isn't given as a value, since the f shell may be partly filled, and this calculation can't be relied on for which of its orbitals are filled.", "By Löwdin's projections in the DFT code, Au's d orbitals hold 9.67 electrons, and dxy + dx²−y² − (dxz + dyz)/2 − dz² is +0.03, with z along the axis of Vzz. These counts move charge from anions to cations, so they compare only between sites with like neighbours, and to about 0.03 electron. A positive imbalance makes Vzz more positive, but uneven p orbitals, which aren't counted, often outweigh it.", "The gradient at Au is less sure than the known error says. Those of linear gold(I) were 11 to 38% too small, and those of square-planar gold(III) up to 1.9 mm/s off, most of all where the measured one is near zero.", "The remaining notes are on the crystal's structure and ground state.", "The magnetic order is undecided, since the lowest states are too close to rank with confidence."]}, "run_times": {"this_property": ["r²SCAN single point with electric field gradients (20 atoms, 90 k-points, spin-polarised): 7.1 min on 4 vCPUs (Intel Xeon).", "r²SCAN single point (20 atoms, 90 k-points, spin-polarised): 2.7 min on 16 vCPUs (AMD EPYC).", "Together these used 72 vCPU-minutes."]}}